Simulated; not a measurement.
{"series": "Competing phases: rutile TiO₂ with n times 1 Dy for Ti and 1 interstitial H, in the lowest arrangement found, stress-free", "what_changes": "the share", "about": "These values are gathered from the members' own records, and the series may have further members that aren't given here. A pair of members is compared in the methods that have both. The methods disagree on it if two put it in opposite orders, each by more than any stated margin, and it's otherwise too close to tell if one is within that margin. Signs are counted likewise. A percentage is null where the mean size is within the margin. Agreement between methods doesn't show that they're right.", "quantities": [{"quantity": "the anatase phase's energy over the rutile one's, in meV per formula unit", "methods_and_checks": [{"for": ["n = 0"], "about": "DFT in VASP at 0 K, in small ordered cells, from structures that the learned potential PET-MAD proposed. Each functional has its own relaxations, but for HSE06, which is on the r²SCAN+rVV10 structures. Of the checks against measurements that bear on such cells, r²SCAN+rVV10 passed none and missed 1, as the members' records say. Every method here puts undoped anatase, brookite and α-PbO₂-type TiO₂ below rutile, though all three are measured to lie above it."}, {"for": ["n = 1 in 16 formula units, Ti₁₅DyHO₃₂", "n = 1 in 8 formula units, Ti₇DyHO₁₆"], "about": "DFT in VASP at 0 K, in small ordered cells, from structures that the learned potential PET-MAD proposed. Each functional has its own relaxations, but for HSE06, which is on the r²SCAN+rVV10 structures. Of the checks against measurements that bear on such cells, r²SCAN+rVV10 passed none and missed 1, as the members' records say. A doped cell is one arrangement in one shape of cell, either of which can decide the sign of a change. Every method here puts undoped anatase, brookite and α-PbO₂-type TiO₂ below rutile, though all three are measured to lie above it."}], "members": [{"member": "n = 0", "r²SCAN+rVV10": -4.3, "PBEsol": -62.8, "LDA": -34.6, "HSE06": -91.3}, {"member": "n = 1 in 16 formula units, Ti₁₅DyHO₃₂", "r²SCAN+rVV10": 7.3, "PBEsol": -50.8, "LDA": -22.2, "HSE06": -83.0}, {"member": "n = 1 in 8 formula units, Ti₇DyHO₁₆", "r²SCAN+rVV10": 2.2, "PBEsol": -48.0, "LDA": -26.8, "HSE06": -77.4}], "agreement": {"margin": 1.5, "all methods": {"on_each_member's_sign": {"agree": 1, "disagree": 2}, "on_each_pair's_order": {"agree": 2, "disagree": 1}}, "PBEsol against r²SCAN+rVV10": {"on_each_member's_sign": {"agree": 1, "disagree": 2}, "on_each_pair's_order": {"agree": 2, "disagree": 1}, "mean_difference": -55.6, "mean_absolute_difference_as_percent_of_the_mean_size": 1208.7, "mean_absolute_difference_in_changes_between_members_as_percent_of_their_mean_size": 71.6}, "LDA against r²SCAN+rVV10": {"on_each_member's_sign": {"agree": 1, "disagree": 2}, "on_each_pair's_order": {"agree": 3, "disagree": 0}, "mean_difference": -29.6, "mean_absolute_difference_as_percent_of_the_mean_size": 643.5, "mean_absolute_difference_in_changes_between_members_as_percent_of_their_mean_size": 11.2}, "HSE06 against r²SCAN+rVV10": {"on_each_member's_sign": {"agree": 1, "disagree": 2}, "on_each_pair's_order": {"agree": 2, "disagree": 1}, "mean_difference": -85.6, "mean_absolute_difference_as_percent_of_the_mean_size": 1861.6, "mean_absolute_difference_in_changes_between_members_as_percent_of_their_mean_size": 92.2}}}]}